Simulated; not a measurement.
{"formula": "BaAu2F12", "space_group": "P-4m2", "property": "electric field gradients and quadrupole couplings", "method": {"name": "r²SCAN+rVV10", "program": "dft", "known_error": "These runs use's own PAW data, which differ from the ground state's."}, "notes": ["The gradients are for atoms at rest. Vzz is the tensor's principal value of largest size. A coupling is the size of eQVzz/h, for the isotope's tabulated quadrupole moment Q (Stone, IAEA, INDC(NDS)-0833, 2021). A site's number counts its element's sites in the structure's order.", "Spin–orbit coupling is left out, which can move the gradients at and beside Au. In our tests it moved some heavy elements' by next to nothing, and Bi's in Bi₂Se₃ by over half.", "The remaining notes are on the crystal's structure and ground state.", "In our tests on compounds of Rh, Ir, Pd, Pt or Au with oxygen or a halogen, the gap in r²SCAN+rVV10 was typically 30 to 50% narrower than HSE06's, which may itself be too wide."], "values": {"sites": {"Ba": {"Vzz_1e21_V_per_m2": -3.09, "asymmetry": 0.0, "isotope": "137Ba", "quadrupole_coupling_size_MHz": 17.6, "highest_NQR_line_MHz": 8.81}, "Au": {"Vzz_1e21_V_per_m2": -5.2, "asymmetry": 0.29, "Vzz_axis": "along c (towards a neighbouring F)", "isotope": "197Au", "quadrupole_coupling_size_MHz": 68.8, "highest_NQR_line_MHz": 34.9}, "F1": {"Vzz_1e21_V_per_m2": 33.0, "asymmetry": 0.02}, "F2": {"Vzz_1e21_V_per_m2": 25.8, "asymmetry": 0.18}, "F3": {"Vzz_1e21_V_per_m2": 28.2, "asymmetry": 0.08}}}, "structure": {"cell": {"a": 6.223, "c": 6.505}, "sites": [["Ba", "1a", 0, 0, 0], ["Au", "2g", 0, 0.5, 0.2818], ["F", "2g", 0, 0.5, 0.5722], ["F", "2g", 0, 0.5, 0.9858], ["F", "8l", 0.2075, 0.2735, 0.2735]], "relaxed_in": "r²SCAN+rVV10", "starting_structure": "a guess, made by putting other elements into another crystal's structure, and relaxing or resizing it with learned potentials"}, "ground_state": {"method": "r²SCAN+rVV10", "program": "dft", "energy_above_hull_meV_per_atom": 20, "magnetic_order": "none"}, "notes_on_the_results": {"notes": ["By Löwdin's projections in the DFT code, Au's d orbitals hold 8.25 electrons, and dxy + dx²−y² − (dxz + dyz)/2 − dz² is −0.01, with z along the axis of Vzz. These counts move charge from anions to cations, so they compare only between sites with like neighbours, and to about 0.03 electron. A positive imbalance makes Vzz more positive, but uneven p orbitals, which aren't counted, often outweigh it.", "The gradient at Au is less sure than the known error says. Those of linear gold(I) were 11 to 38% too small, and those of square-planar gold(III) up to 1.9 mm/s off, most of all where the measured one is near zero.", "The remaining notes are on the crystal's structure and ground state.", "The crystal lies 20 meV per atom above another structure of this formula, one built by analogy with a form of BaSb₂F₁₂, in space group P1."]}, "run_times": {"this_property": ["r²SCAN+rVV10 single point with electric field gradients (15 atoms, 150 k-points): 15 s on 4 vCPUs (Intel Xeon).", "r²SCAN+rVV10 single point (15 atoms, 150 k-points): 43 s on 4 vCPUs (AMD EPYC).", "Together these used 3.9 vCPU-minutes."]}}